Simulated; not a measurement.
{"material": "P6₃/mmc La(0001) on I4/mcm CuAl₂(211)", "family": "joints between two conductors", "design": {"substrate": "CuAl2", "film": "La", "fit": 1}, "method": "One abrupt interface between two stoichiometric slabs in vacuum, at 0 K, with the film strained to the substrate. Indices are on the axes of each space group's standard setting. Each crystal was relaxed beforehand in r²SCAN+rVV10 in VASP. The learned potential PET-MAD ranked its faces and endings, and with D3 chose the arrangement, and but for magnetic metals and some other magnets set the film's thinning and inner displacements and each slab's far face, which DFT holds as they are. r²SCAN+rVV10 in our DFT code (PAW, 480 eV, dipole correction) relaxed up to 6 Å on each side of the interface, and the same atoms of each slab alone, for up to three pairs of endings. The values are those of the pair with the highest work of separation less the cost of its two cuts, which is the potential's less what the bare slabs gain in DFT.", "check_against_measurements": {"summary": "The works were compared with published values for 30 pairs. The 6 pairs of solid elements, whose values rest on estimated surface energies, were 0.27 J/m² off (root mean square), but the 24 of a metal on a carbide, nitride or boride, mostly measured as liquid drops and then raised by 28% (the median by which the solid metals' calculated surface energies exceed their liquids' measured surface tensions), were 1.3 J/m² too high on average, and their differences hardly beat predicting none (1.15 against 1.26 J/m²). The work functions of 41 faces, nearly all of elements, were 0.31 eV off, and 0.11 eV too low on average. Works between other compounds, and the distance, are unchecked. About a fifth of the library was added after this comparison: most of its magnets, ordered alloys and semimetals, every crystal of over 24 atoms, and those with Pr, Nd or a noble gas.", "properties": {"work of separation": {"bar": "missed, with an error in a change of 1.18 J/m², against a bar of 0.45 and 1.44 for predicting no change", "least_change_taken_as_resolved": "1.45 J/m²"}, "contact potential": {"bar": "missed, with an error in a change of 0.41 eV, against a bar of 0.30 and 0.82 for predicting no change", "least_change_taken_as_resolved": "0.45 eV"}}}, "warnings": ["Nothing tests how far the two crystals would react in time, or whether this interface could be grown. Other faces, endings or oxygen contents can give very different values."], "substrate": {"formula": "CuAl2", "space_group": "I4/mcm", "lattice_lengths_A": [5.99, 5.99, 4.791], "face": "(211)", "cells_in_the_ending": 1, "outer_planes_before_relaxing": "CuAl, Al₂ at 0.6 Å, CuAl at 1.1 Å, CuAl at 2.4 Å", "on_the_relaxed_bare_face": "each element's outermost atom lies at a depth of 0.0 Å for Cu and 0.4 Å for Al", "bare_work_function_eV": 4.23}, "film": {"formula": "La", "space_group": "P6_3/mmc", "lattice_lengths_A": [3.75, 3.75, 11.956], "face": "(0001)", "cells_in_the_ending": 1, "outer_planes_before_relaxing": "La, La at 3.0 Å", "note": "The lattice lengths are the unstrained crystal's, and the bare levels the strained film's.", "bare_work_function_eV": 3.36}, "fit": "6 cells of La(0001) on 2 of CuAl₂(211), with [11-20] along [01-1], in 73.5 Å² and 84 atoms; the film is strained by +2.6% and −1.9% in the plane and −0.4% along its normal", "values": {"work_of_separation_J_per_m2": 2.49, "shortest_distance_across_A": 2.87, "contact_potential_eV": -0.87}, "standard_errors": {}, "definitions": {"work_of_separation_J_per_m2": "The energy to part the interface into two relaxed slabs, with the film still strained.", "shortest_distance_across_A": "The shortest distance between an atom of the substrate and one of the film.", "contact_potential_eV": "The film's work function less the substrate's, on the bare faces that join."}, "search": ["the learned potential PET-MAD, with D3's dispersion, relaxed 32 placings, and has a work of separation of 2.64 J/m² for this one", "CuAl₂ ends, before relaxing and in one cell of its face, in CuAl, Al₂ at 0.6 Å, CuAl at 1.1 Å, CuAl at 2.4 Å", "La ends, before relaxing and in one cell of its face, in La, La at 3.0 Å"], "other_endings": [], "bonding": "shortest distance across 2.87 Å (La–Cu, the film's atom first); contacts within 1.17 times their covalent radii and 0.7 Å of both atoms' shortest: La–Cu 12.2 per nm² at 2.87–3.58 Å, La–Al 24.5 per nm² at 3.10–3.76 Å", "structure": {"cell_A": [[-1.328, 7.555, 0.0], [-9.732, 0.0, 0.0], [0.0, 0.0, 34.56]], "symbols": "Cu Al Al Al Al Cu Cu Al Al Al Al Cu Cu Al Al Al Al Cu Cu Al Al Al Al Cu Cu Al Al Al Al Cu Cu Al Al Al Al Cu Cu Al Al Al Al Cu Cu Al Al Al Al Cu Cu Al Al Al Al Cu Cu Al Al Al Al Cu La La La La La La La La La La La La La La La La La La La La La La La La", "substrate_atoms": 60, "positions_from_the_learned_potential_A": [[-2.94, 7.14, 6.68], [-4.05, 3.02, 7.05], [-1.9, 5.01, 7.24], [-4.08, 0.11, 7.14], [-1.64, 1.86, 7.46], [-4.33, 5.42, 7.69], [-0.67, 3.69, 8.95], [-3.15, 7.13, 9.18], [-4.32, 1.49, 9.48], [-3.12, 4.08, 9.6], [-5.64, 6.04, 9.85], [-1.88, 1.94, 10.08], [-3.08, 0.22, 11.27], [-0.66, 3.68, 11.48], [-3.17, 5.61, 11.78], [-0.66, 0.65, 11.88], [-3.17, 2.58, 12.18], [-5.62, 6.05, 12.4], [-1.92, 4.32, 13.53], [-3.09, 0.25, 13.81], [-0.68, 2.16, 14.14], [-4.37, 4.7, 14.14], [-2.05, 6.71, 14.5], [-3.13, 2.58, 14.72], [-4.37, 0.92, 15.96], [-1.86, 4.38, 15.97], [-4.45, 6.34, 16.28], [-1.85, 1.46, 16.65], [-4.32, 3.37, 16.83], [-2.14, 6.56, 17.06], [-7.81, 7.14, 6.68], [-8.92, 3.02, 7.05], [-6.76, 5.01, 7.24], [-8.95, 0.11, 7.14], [-6.51, 1.86, 7.46], [-9.19, 5.42, 7.69], [-5.54, 3.69, 8.95], [-8.02, 7.13, 9.18], [-9.19, 1.49, 9.48], [-7.99, 4.08, 9.6], [-10.51, 6.04, 9.85], [-6.74, 1.94, 10.08], [-7.95, 0.22, 11.27], [-5.52, 3.68, 11.48], [-8.04, 5.61, 11.78], [-5.53, 0.65, 11.88], [-8.04, 2.55, 12.2], [-10.47, 6.05, 12.41], [-6.82, 4.3, 13.53], [-7.9, 0.2, 13.84], [-5.59, 2.13, 14.15], [-9.22, 4.8, 14.28], [-6.88, 6.7, 14.55], [-7.99, 2.54, 14.74], [-9.19, 0.75, 15.93], [-6.78, 4.36, 15.99], [-9.34, 6.09, 16.77], [-6.77, 1.25, 16.79], [-9.23, 3.16, 16.78], [-6.79, 6.54, 17.12], [-6.31, 1.67, 27.88], [-8.41, 1.25, 25.12], [-9.44, 3.15, 22.1], [-9.55, 0.88, 19.09], [-2.85, 0.41, 27.88], [-6.27, 7.55, 25.12], [-6.42, 1.87, 22.13], [-8.17, 6.98, 19.7], [-10.44, 6.71, 27.88], [-2.8, 6.29, 25.12], [-2.59, 0.7, 22.05], [-4.27, 5.5, 19.34], [-6.97, 5.45, 27.88], [-9.07, 5.03, 25.12], [-10.59, 6.7, 22.16], [-1.4, 4.11, 19.01], [-3.51, 4.19, 27.88], [-5.6, 3.77, 25.12], [-6.65, 5.76, 22.35], [-6.96, 3.77, 19.0], [-9.78, 2.93, 27.88], [-2.14, 2.51, 25.12], [-3.55, 4.0, 22.13], [-4.01, 1.13, 19.03]], "relaxed_positions_A": [[-2.94, 7.14, 6.68], [-4.05, 3.02, 7.05], [-1.9, 5.01, 7.24], [-4.08, 0.11, 7.14], [-1.64, 1.86, 7.46], [-4.33, 5.42, 7.69], [-0.67, 3.69, 8.95], [-3.15, 7.13, 9.18], [-4.32, 1.49, 9.48], [-3.12, 4.08, 9.6], [-5.64, 6.04, 9.85], [-1.88, 1.94, 10.08], [-3.08, 0.22, 11.27], [-0.66, 3.68, 11.48], [-3.17, 5.61, 11.78], [-0.66, 0.65, 11.88], [-3.15, 2.59, 12.18], [-5.62, 6.05, 12.39], [-1.92, 4.34, 13.54], [-3.09, 0.27, 13.77], [-0.66, 2.19, 14.14], [-4.36, 4.72, 14.14], [-2.02, 6.74, 14.5], [-3.11, 2.6, 14.72], [-4.37, 0.97, 15.94], [-1.88, 4.43, 16.0], [-4.43, 6.45, 16.23], [-1.81, 1.55, 16.65], [-4.38, 3.37, 16.76], [-2.15, 6.63, 17.07], [-7.81, 7.14, 6.68], [-8.92, 3.02, 7.05], [-6.76, 5.01, 7.24], [-8.95, 0.11, 7.14], [-6.51, 1.86, 7.46], [-9.19, 5.42, 7.69], [-5.54, 3.69, 8.95], [-8.02, 7.13, 9.18], [-9.19, 1.49, 9.48], [-7.99, 4.08, 9.6], [-10.51, 6.04, 9.85], [-6.74, 1.94, 10.08], [-7.95, 0.22, 11.27], [-5.52, 3.68, 11.48], [-8.04, 5.61, 11.78], [-5.53, 0.65, 11.88], [-8.02, 2.57, 12.2], [-10.47, 6.05, 12.39], [-6.81, 4.32, 13.56], [-7.92, 0.22, 13.81], [-5.58, 2.16, 14.14], [-9.21, 4.84, 14.27], [-6.9, 6.73, 14.55], [-7.95, 2.57, 14.77], [-9.17, 0.8, 15.93], [-6.78, 4.45, 16.06], [-9.32, 6.13, 16.75], [-6.77, 1.32, 16.79], [-9.26, 3.2, 16.76], [-6.76, 6.66, 17.14], [-7.78, 1.0, 28.02], [-9.88, 0.57, 25.26], [-9.36, 2.58, 22.27], [-9.61, 0.84, 19.12], [-4.32, -0.26, 28.02], [-7.74, 6.87, 25.26], [-6.01, 1.37, 22.28], [-8.1, 7.03, 19.69], [-11.91, 6.03, 28.02], [-4.27, 5.61, 25.26], [-2.4, -0.02, 22.26], [-4.33, 5.47, 19.22], [-8.45, 4.77, 28.02], [-10.54, 4.35, 25.26], [-10.16, 6.2, 22.28], [-1.31, 4.23, 19.07], [-4.98, 3.51, 28.02], [-7.08, 3.09, 25.26], [-6.56, 5.11, 22.34], [-7.22, 3.71, 19.13], [-11.25, 2.26, 28.02], [-3.61, 1.83, 25.26], [-3.2, 3.67, 22.25], [-3.88, 1.27, 19.03]], "largest_force_eV_per_A": 0.063}, "run_times": ["structure search with the learned potential PET-MAD and D3 (84 atoms): 127 s on 16 vCPUs (AMD EPYC).", "r²SCAN+rVV10 relaxation of a slab in our DFT code, 3 runs (24 to 84 atoms): 147 to 1,286 s each on 16 vCPUs (AMD EPYC, Intel Xeon).", "r²SCAN+rVV10 single point of a slab in our DFT code, 2 runs (24 to 84 atoms): 231 to 602 s each on 16 vCPUs (AMD EPYC, Intel Xeon).", "r²SCAN+rVV10 relaxation of a slab in our DFT code (60 atoms): 30 s on 16 vCPUs (AMD EPYC).", "r²SCAN+rVV10 single point of a slab in our DFT code (60 atoms): 29 s on 16 vCPUs (AMD EPYC)."]}